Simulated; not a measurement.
{"formula": "BaNd2Mn2O7", "space_group": "I4/mmm", "property": "relaxed structure and formation energy", "method": {"name": "r²SCAN+U (U = 1.7 eV on Mn)", "program": "our DFT code", "known_error": "On oxides and halides with a U in our tests, it missed measured formation enthalpies by 0.03 eV per atom and volumes by 1% on average. Its competing phases and elements may have used any of our builds. Put on one zero, their energies agreed within 0.13 meV per atom in nine of ten, but about one magnetic run in fifty ended in another state."}, "notes": ["A learned potential took the relaxation's first steps, and DFT finished it. No distortion of lower symmetry was looked for, except any that an order of spins or orbitals brings, so the crystal may be unstable against one.", "The hull is built from a list of measured and predicted phases of these elements, in the same method. Most of those were relaxed by a learned potential and then loosely by DFT, which in a few left the potential's cell as it was.", "The energies of the metals with a U, and of O₂, F₂ and Cl₂, each have a shift that is fitted to measured formation enthalpies.", "The states at the Fermi level are averaged over about 0.1 eV.", "A label such as O1 counts that element's sites, in the structure's order.", "The formation energy is relative to bcc Ba, double hcp Nd, Mn's fitted energy and O₂'s fitted energy.", "Our list of phases has no other structure of this formula, so none was compared.", "Nd is calculated as trivalent, with its 4f electrons held in the core, so their moment and levels are left out. Its PAW file is pslibrary's, regenerated with an added f projector that was set by agreement with VASP.", "Holding 4f in the core leaves false steps in formation energy from one lanthanide to the next. In our tests against measurement, and relative to La₂O₃, the sesquioxides in plain r²SCAN are bound too weakly by 0.4 eV for each Pr, 0.25 for Nd and 0.1 for Sm, and too strongly by up to 0.1 for Tb to Er and 0.2 for Tm. Gd's and Lu's, with 4f in the valence, are 0.15 and 0.2 too weak on that scale. The steps are smaller in alloys. The energy above the hull mostly cancels these steps. A frozen 4f shell overstates the lanthanides' contraction.", "r²SCAN+U can choose the wrong magnetic order, or give one to a crystal that really has none."], "caution": "Some of these results are doubtful; see the notes after them.", "values": {"formation_energy_eV_per_atom": -2.98, "energy_above_hull_meV_per_atom": 6, "band_gap_eV": 0.0, "states_at_fermi_level_per_eV_per_atom": 0.08, "unenhanced_sommerfeld_coefficient_mJ_per_K2_per_mol_of_atoms": 0.19, "density_g_per_cm3": 6.85, "volume_Å3_per_atom": 13.08, "magnetic_order_without_4f_moments": "ferromagnetic", "kind_of_order_is_decided_in_this_method": false, "net_moment_without_4f_moments_μB_per_formula_unit": 8.0, "dimensions_of_bonding": 3, "is_polar": false, "nearest_neighbours_Å": {"Mn–O": 1.96, "Nd–O": 2.3, "Ba–O": 2.76}, "neighbours": {"Ba": "12 O (4 at 2.76 and 8 at 2.95 Å) [BaO₁₂ cuboctahedron]", "Nd": "9 O (1 at 2.30, 4 at 2.48 and 4 at 2.81 Å)", "Mn": "6 O (4 at 1.96, 1 at 2.04 and 1 at 2.18 Å) [MnO₆ octahedron, uneven bonds, angles 85 to 95°]", "O1": "2 Mn at 2.04 Å (180° apart) and 4 Ba at 2.76 Å", "O2": "1 Mn at 2.18 Å and 5 Nd (1 at 2.30 and 4 at 2.81 Å)", "O3": "2 Mn at 1.96 Å (170° apart), 2 Nd at 2.48 Å and 2 Ba at 2.95 Å"}, "shortest_distances_of_other_pairs_Å": {"Nd–Mn": 3.24, "Ba–Mn": 3.44, "Ba–Nd": 3.73, "Ba–Ba": 3.91, "Nd–Nd": 3.91, "Mn–Mn": 3.91}, "lowest_mixture_of_other_formulas": [{"formula": "Ba2Nd2Mn4O11", "space_group": "Cmmm", "share_of_atoms": 0.792, "formation_energy_eV_per_atom": -2.797, "structure_is_by_analogy": true}, {"formula": "Nd2O3", "space_group": "Ia-3", "share_of_atoms": 0.208, "formation_energy_eV_per_atom": -3.705, "structure_is_from": "the Materials Project"}], "energy_above_that_mixture_meV_per_atom": 6}, "structure": {"cell": {"a": 3.91, "c": 20.527}, "sites": [["Ba", "2a", 0, 0, 0], ["Nd", "4e", 0, 0, 0.1819], ["Mn", "4e", 0, 0, 0.4005], ["O", "2b", 0, 0, 0.5], ["O", "4e", 0, 0, 0.2942], ["O", "8g", 0, 0.5, 0.1077]], "relaxed_in": "r²SCAN+U (U = 1.7 eV on Mn)", "before_relaxation": {"source": "a calculated one from the Materials Project", "space_group": "I4/mmm", "cell": {"a": 3.97, "c": 20.579}, "sites": [["Ba", "2a", 0, 0, 0], ["Nd", "4e", 0, 0, 0.1821], ["Mn", "4e", 0, 0, 0.3996], ["O", "2b", 0, 0, 0.5], ["O", "4e", 0, 0, 0.2934], ["O", "8g", 0, 0.5, 0.1088]]}}, "notes_on_the_results": {"notes": ["Through its 12 O, Ba shares faces with 4 Ba, 2 Nd and 8 Mn, and corners with 4 Ba and 8 Nd. Through its 9 O, Nd shares faces with 1 Ba, 4 Nd and 4 Mn, edges with 4 Nd, and corners with 4 Ba, 4 Nd and 1 Mn. Through its 6 O, Mn shares faces with 4 Ba and 4 Nd, and corners with 1 Nd and 5 Mn (Mn–O–Mn 170 to 180°).", "The relaxed crystal is itself among the listed phases, one from the Materials Project, and the Materials Project or the COD lists a sample in its space group.", "The magnetic order is undecided, since the lowest states are too close to rank with confidence.", "The Mn ions lie on a symmetry axis and, by a rough count from the net moment, may have their d level partly filled, and no run started from a Jahn–Teller distortion that alternates from ion to ion. So r²SCAN+U could have missed a gap that needs such a distortion, or an order of the orbitals or charges.", "Occupations of the d shells' natural orbitals, out of 1 for each spin, with U = 1.7 eV on Mn: Mn, majority 1.00, 0.99 × 2, 0.83, 0.69 and minority 0.19, 0.17, 0.08, 0.07 × 2.", "The electrons with a U may settle in several states, and this is the lowest that a search found in this cell.", "The crystal comes out as a metal with its U, which suits insulators: a U favours moments, and an order of charges or orbitals that would open a gap can be missed."]}, "run_times": {"relaxation_and_ground_state": ["The learned potential PET-OMat, first guess at the structure, which DFT may not use (12 atoms): 17 s on 4 vCPUs (Intel Xeon).", "Our DFT code, r²SCAN+U single point, 7 runs (12 atoms, spin-polarised): from 7 s (49 k-points, light settings) to 18 s (243 k-points, light settings) on 4 vCPUs (AMD EPYC), summing to 87 s.", "Our DFT code, r²SCAN+U single point, 12 runs (spin-polarised): from 9 s (12 atoms, 576 k-points, light settings) to 80 s (48 atoms, 144 k-points, light settings) on 16 vCPUs (AMD EPYC), summing to 4.1 min.", "Our DFT code, r²SCAN+U search for the lowest filling of the orbitals, 2 runs (12 atoms, 25 k-points, spin-polarised, light settings): 6 to 7 s each on 4 vCPUs (AMD EPYC).", "Our DFT code, r²SCAN+U relaxation, 4 runs (spin-polarised): from 17 s (12 atoms, 256 k-points, 6 steps) to 40 s (24 atoms, 392 k-points, 6 steps) on 16 vCPUs (AMD EPYC), summing to 1.7 min.", "Our DFT code, r²SCAN+U single point with band energies, 2 runs (12 atoms, 784 k-points, spin-polarised): 15 s (bands at 7 k-points) and 22 s (bands at 157 k-points) on 16 vCPUs (AMD EPYC).", "Together these used 1.8 vCPU-hours."]}}